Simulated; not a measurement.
{"formula": "AlAs", "space_group": "F-43m", "property": "the elastic constants, and the bulk, shear and Young's moduli, in HSE06", "method": {"name": "small strains in HSE06, starting from the crystal as relaxed in HSE06", "program": "dft", "run_in": "HSE06", "as_run": ["The DFT code strained the relaxed crystal in HSE06. Its stresses are corrected for a coarse k-mesh by runs of r²SCAN."], "in_general": "The crystal is relaxed in HSE06, with D3 dispersion if its ground state is in HSE06+D3 or has layers, chains or molecules, and strained slightly along each independent direction, in its magnetic order. Each cell's atoms are relaxed on a coarse k-mesh, and r²SCAN's change of stress on a fine one corrects for that, except in magnetic, correlated or nearly gapless insulators. The moduli are Hill's means at 0 K. The DFT code relaxes the crystal and each strained cell's atoms, and gives the stresses. Our own scripts combine them and fit the constants."}, "notes": ["The DFT code strained the relaxed crystal in HSE06. Its stresses are corrected for a coarse k-mesh by runs of r²SCAN."], "values": {"bulk_modulus_in_HSE06_in_GPa": 76, "shear_modulus_in_HSE06_in_GPa": 45, "Young's_modulus_in_HSE06_in_GPa": 112}, "structure": {"cell": {"a": 5.684}, "sites": [["Al", "4a", 0, 0, 0], ["As", "4c", 0.25, 0.25, 0.25]], "relaxed_in": "HSE06", "starting_structure": "a measured one from the Crystallography Open Database"}, "notes_on_the_results": {"notes": ["Elastic constants in GPa (atoms relaxed under strains of about 1%): C₁₁ = 116, C₁₂ = 55.1, C₄₄ = 57.5.", "A polycrystal, by Hill's mean: bulk modulus 75.6 GPa, shear modulus 44.6 GPa, Young's modulus 112 GPa, Poisson's ratio 0.25.", "Held at the hybrid's lattice and not its own, and with its atoms relaxed, r²SCAN gives a bulk modulus of 75.0 GPa and a shear modulus of 45.0 GPa."]}, "run_times": {"this_calculation": ["r²SCAN relaxation in a fixed cell for the elastic constants, 3 runs (2 atoms, 7×7×7 k-mesh): from 2 s (1 step) to 7 s (3 steps) on 4 vCPUs (Intel Xeon), summing to 16 s.", "HSE06 relaxation in a fixed cell for the elastic constants, 2 runs (2 atoms, 5×5×5 k-mesh, 1 step): 3 to 4 s each on 16 vCPUs (Intel Xeon).", "r²SCAN single point for the elastic constants, 4 runs (2 atoms): from 1 s (5×5×5 k-mesh) to 2 s (7×7×7 k-mesh) on 4 vCPUs (Intel Xeon), summing to 6 s.", "Together these used 3.3 vCPU-minutes."]}}